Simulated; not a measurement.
{"material": "amorphous SiO₂/largely crystalline HfO₂ with an oxide layer of 50% Gd and 50% Yb", "family": "dipole layers between amorphous silica and largely crystalline hafnia", "design": {"dopant": "Gd", "codopant": "Yb", "share": 50}, "added_cations_1e14_per_cm2": {"Gd": 3.63, "Yb": 3.63}, "method": "Learned potentials made this structure. NEP89 quenched the two films, and PET-MAD relaxed them, and then, with every mass set to 25 u, melted the middle of the stack at 5000 K, held it at 3200 K for 4.5 ps, cooled it to 1400 K in 9 ps and then to 100 K, and relaxed it. r²SCAN in VASP at 420 eV (PAW, Γ point, dipole correction) then relaxed it for up to 12 steps, towards 0.12 eV/Å. Atoms tagged 0 stayed where the potentials put them, and those tagged 2 moved as one body. A threshold shift is the vacuum step of a blank, which is the same stack with a layer of HfO₂, less this stack's. The learned potential is poor for open 4f shells, so it melted Y in place of Gd, and only the DFT relaxation tells the two apart. There Gd is trivalent, with its 4f electrons held in the core, so their levels are left out of the gap. The learned potential is poor for open 4f shells, so it melted Lu in place of Yb, and only the DFT relaxation tells the two apart. There Yb is trivalent, with its 4f electrons held in the core, so their levels are left out of the gap. Our DFT code has no PAW file of Eu, Gd or Yb with 4f in the core, so VASP calculated these cells. The undoped ones are our DFT code's.", "check_against_measurements": "This method missed its check: for six elements, differences between mean shifts were 0.32 V off, where 0.25 was allowed and predicting no change gives 0.44. That supports a large change's direction, and not its size. The other quantities are unchecked. Measured with Gd alone, in other stacks: about −0.35 V from a cap of unknown dose, though +0.11 V without the gate's silicon overlayer (Caraveo-Frescas et al., Applied Physics Letters, 2012). No measured shift was compared for Yb.", "limits": "There is no silicon channel, gate metal or fixed charge, and the layer was put at the interface by hand. The potentials have no explicit long-range electrostatics. PET-MAD's energies favour large dipoles more than r²SCAN's do, so it probably exaggerates differences between layers. The slab's free faces can set its gap. The melt's height is fixed by an assumed volume for each oxide, which the added thickness mostly repeats.", "note": "This is one small glass. Its step scatters from glass to glass by 0.6 to 1.2 V, depending on the layer, so only the mean of many is a prediction. A state's shares are of its weight inside VASP's PAW spheres, and another division would give other shares.", "zero_of_the_shifts": "The blank only adds HfO₂ to HfO₂, which should shift nothing, yet its vacuum step lies 0.26 ± 0.05 V from that of the stack with no layer, for an unknown cause. So the zero of these shifts is unsure by about that much, and those from the blank were mostly more negative than the measured ones.", "threshold_shift_of_all_cells_V": {"mean": -0.424, "standard_error": 0.083, "cells": 128, "mean_from_the_stack_with_no_layer": -0.159}, "r2SCAN": {"vacuum_step_hafnia_less_silica_eV": -1.154, "slab_gap_eV": 3.973, "highest_filled_state_shares": {"O": 0.94, "Si": 0.0, "Hf": 0.06, "Yb": 0.0, "Gd": 0.0}, "lowest_empty_state_shares": {"O": 0.12, "Si": 0.0, "Hf": 0.76, "Yb": 0.02, "Gd": 0.1}, "threshold_shift_V": -0.371, "largest_force_left_eV_per_angstrom": 0.096, "dopants": {"Gd": {"effective_coordination_number": 5.15, "oxygen_bond_angstrom": 2.289, "share_of_its_oxygens_on_Si": 0.55, "share_of_its_oxygens_on_Hf": 0.55}, "Yb": {"effective_coordination_number": 5.33, "oxygen_bond_angstrom": 2.231, "share_of_its_oxygens_on_Si": 0.65, "share_of_its_oxygens_on_Hf": 0.65}}, "Si_O_Si_bridges": 38, "oxygens_on_one_Si": 20, "O_O_bonds": 0}, "structure_from_the_learned_potentials": {"cell_angstrom": [10.5, 10.5, 29.0], "elements": "O Si Si O O O Si O O O O Si O Si Si O Si Si O O O Si Si O O O O O O O O O Si O O O Si Si O O O Si O O O O Si O Si O Si O O O O Si O O Si Si O O Si Si O O Si O Si O O O Hf O O Hf O O Hf O O O Hf Hf Hf O O Hf O O Hf O O Hf O O O Hf O O O O O O Hf Hf O O O O O O O O O O O Hf Hf O O O O O O Hf Hf O O Hf O O Hf Hf Hf O O O O Hf O Hf Hf Hf Yb Yb Gd O O Gd O O O O Yb O O Gd O O Yb O O Gd", "tags": "11011110011110101111101110110111100101000000001100000110011111001001000012212211222112212211122211111112211121121222122111212212221122222111122111111111111111111111", "positions_angstrom": [[1.594, 3.005, 9.866], [1.922, 8.198, 9.286], [0.545, 3.571, 8.748], [10.22, 1.964, 13.258], [10.081, 4.374, 9.781], [6.145, 10.264, 15.134], [1.979, 3.281, 11.453], [4.433, 6.752, 5.161], [5.133, 9.379, 5.656], [8.518, 9.369, 10.489], [4.844, 5.437, 9.41], [8.679, 4.962, 10.264], [9.66, 7.968, 12.419], [8.955, 9.348, 6.797], [7.227, 0.354, 14.053], [5.259, 4.156, 5.216], [0.564, 8.604, 11.895], [6.774, 5.923, 16.704], [0.396, 10.225, 11.872], [7.348, 0.86, 9.287], [8.63, 4.587, 11.838], [8.358, 6.497, 8.051], [4.299, 8.969, 10.825], [5.804, 2.823, 15.414], [3.514, 3.783, 11.594], [4.256, 7.725, 7.598], [8.708, 6.466, 9.642], [0.734, 8.104, 10.367], [6.817, 6.023, 7.974], [7.225, 7.398, 12.155], [10.072, 5.934, 14.417], [6.192, 7.118, 17.64], [5.801, 0.432, 9.357], [9.848, 2.943, 7.773], [9.446, 10.3, 8.011], [4.093, 9.884, 12.18], [4.066, 5.213, 5.595], [0.876, 0.878, 12.874], [5.896, 3.523, 7.627], [5.955, 1.586, 5.701], [10.474, 4.151, 5.484], [6.244, 3.152, 6.081], [1.408, 8.662, 7.834], [2.59, 8.597, 5.593], [10.284, 9.016, 5.872], [8.441, 7.936, 7.371], [5.298, 4.237, 14.78], [9.466, 1.391, 10.417], [6.064, 0.06, 6.315], [7.864, 3.404, 5.894], [1.165, 8.214, 6.301], [2.559, 4.74, 5.147], [1.379, 4.453, 7.65], [6.757, 1.516, 12.967], [4.958, 1.507, 10.167], [1.242, 4.994, 6.098], [0.971, 6.608, 6.13], [2.51, 6.667, 9.174], [8.214, 8.637, 11.924], [8.805, 0.206, 9.531], [5.653, 9.486, 10.113], [7.277, 4.22, 9.765], [9.262, 3.897, 6.559], [3.867, 6.323, 8.388], [4.346, 7.434, 11.183], [5.434, 0.229, 7.815], [4.122, 8.143, 6.0], [3.025, 9.246, 9.833], [6.134, 4.733, 8.688], [9.126, 5.378, 7.201], [7.634, 10.082, 6.158], [3.843, 5.244, 7.194], [0.091, 3.977, 14.291], [5.535, 7.684, 22.036], [5.534, 10.407, 21.843], [1.522, 3.289, 17.231], [9.035, 7.684, 22.035], [7.287, 5.198, 23.798], [9.864, 7.134, 16.064], [7.154, 1.369, 20.179], [9.037, 10.407, 21.843], [0.284, 2.757, 23.848], [9.035, 3.905, 23.424], [9.029, 1.636, 19.577], [4.497, 1.118, 15.96], [3.784, 5.198, 23.798], [9.033, 2.433, 22.035], [3.165, 9.315, 13.916], [3.784, 8.006, 23.85], [7.284, 2.756, 23.853], [2.507, 8.794, 17.414], [0.384, 1.1, 20.137], [9.687, 6.26, 17.774], [9.036, 9.154, 23.426], [0.285, 8.006, 23.849], [0.286, 10.448, 23.8], [7.753, 6.595, 15.582], [2.105, 6.35, 19.491], [6.574, 9.254, 19.173], [1.04, 4.132, 12.476], [7.33, 6.46, 20.096], [1.272, 7.917, 16.009], [0.193, 6.285, 20.218], [0.284, 5.198, 23.798], [2.035, 3.904, 23.424], [9.048, 5.442, 19.472], [3.956, 6.697, 20.196], [3.903, 9.529, 18.888], [7.285, 10.447, 23.8], [3.871, 7.406, 14.138], [1.438, 4.602, 15.764], [9.036, 5.158, 21.84], [1.873, 4.552, 18.65], [2.036, 10.407, 21.843], [5.535, 5.158, 21.842], [5.535, 2.433, 22.037], [1.395, 0.067, 17.746], [5.535, 3.904, 23.425], [7.284, 6.569, 22.324], [8.597, 3.775, 14.44], [9.337, 3.495, 19.108], [10.381, 2.592, 16.171], [2.035, 2.432, 22.035], [9.124, 8.97, 16.33], [3.785, 2.757, 23.851], [3.784, 1.318, 22.326], [5.729, 7.485, 19.52], [7.285, 8.006, 23.852], [2.034, 5.158, 21.841], [2.035, 9.154, 23.425], [3.886, 0.915, 14.126], [3.635, 1.19, 20.176], [0.284, 6.568, 22.324], [5.536, 9.154, 23.426], [0.283, 1.318, 22.325], [2.034, 7.684, 22.033], [3.785, 10.448, 23.801], [1.621, 8.443, 19.308], [5.779, 0.887, 17.63], [2.047, 10.413, 19.762], [1.786, 8.27, 12.86], [7.284, 1.318, 22.326], [3.784, 6.569, 22.324], [5.404, 0.392, 19.554], [8.073, 2.839, 16.28], [8.017, 5.903, 13.46], [4.498, 1.716, 12.193], [2.073, 1.738, 12.123], [3.762, 4.424, 14.336], [10.39, 0.274, 16.052], [7.466, 4.661, 17.434], [7.923, 9.766, 13.084], [8.706, 0.933, 17.757], [6.089, 4.828, 13.469], [7.275, 9.842, 17.033], [1.327, 0.133, 14.261], [5.378, 5.381, 15.985], [4.29, 5.787, 12.398], [3.593, 9.692, 15.986], [3.104, 2.281, 16.802], [8.53, 2.382, 12.001], [3.07, 6.869, 17.7], [8.316, 0.913, 15.156], [3.058, 6.124, 15.643]]}, "structure_after_r2SCAN": {"cell_angstrom": [10.5, 10.5, 29.0], "elements": "O Si Si O O O Si O O O O Si O Si Si O Si Si O O O Si Si O O O O O O O O O Si O O O Si Si O O O Si O O O O Si O Si O Si O O O O Si O O Si Si O O Si Si O O Si O Si O O O Hf O O Hf O O Hf O O O Hf Hf Hf O O Hf O O Hf O O Hf O O O Hf O O O O O O Hf Hf O O O O O O O O O O O Hf Hf O O O O O O Hf Hf O O Hf O O Hf Hf Hf O O O O Hf O Hf Hf Hf Yb Yb Gd O O Gd O O O O Yb O O Gd O O Yb O O Gd", "tags": "11011110011110101111101110110111100101000000001100000110011111001001000012212211222112212211122211111112211121121222122111212212221122222111122111111111111111111111", "positions_angstrom": [[1.616, 2.993, 9.826], [1.943, 8.203, 9.273], [0.545, 3.571, 8.748], [10.455, 1.926, 13.278], [10.104, 4.394, 9.756], [6.359, 10.216, 15.074], [2.097, 3.303, 11.372], [4.433, 6.752, 5.161], [5.133, 9.379, 5.656], [8.563, 9.35, 10.443], [4.85, 5.438, 9.419], [8.698, 4.955, 10.237], [9.707, 7.918, 12.397], [8.955, 9.348, 6.797], [7.392, 0.343, 13.987], [5.259, 4.156, 5.216], [0.648, 8.56, 11.91], [6.995, 6.032, 16.576], [0.495, 10.19, 11.863], [7.41, 0.89, 9.223], [8.722, 4.576, 11.799], [8.358, 6.497, 8.051], [4.318, 9.038, 10.73], [6.113, 2.812, 15.386], [3.611, 3.856, 11.49], [4.256, 7.725, 7.598], [8.717, 6.469, 9.639], [0.784, 8.075, 10.377], [6.817, 6.023, 7.974], [7.276, 7.335, 12.086], [10.365, 5.91, 14.346], [6.413, 7.312, 17.41], [5.862, 0.503, 9.327], [9.848, 2.943, 7.773], [9.446, 10.3, 8.011], [4.1, 9.917, 12.096], [4.066, 5.213, 5.595], [1.084, 0.855, 12.796], [5.896, 3.523, 7.627], [5.955, 1.586, 5.701], [10.474, 4.151, 5.484], [6.244, 3.152, 6.081], [1.408, 8.662, 7.834], [2.59, 8.597, 5.593], [10.284, 9.016, 5.872], [8.441, 7.936, 7.371], [5.626, 4.201, 14.682], [9.5, 1.377, 10.457], [6.064, 0.06, 6.315], [7.864, 3.404, 5.894], [1.165, 8.214, 6.301], [2.559, 4.74, 5.147], [1.379, 4.453, 7.65], [6.902, 1.501, 12.911], [5.05, 1.618, 10.109], [1.242, 4.994, 6.098], [0.971, 6.608, 6.13], [2.504, 6.663, 9.15], [8.262, 8.595, 11.855], [8.844, 0.218, 9.526], [5.701, 9.57, 10.094], [7.264, 4.247, 9.785], [9.262, 3.897, 6.559], [3.867, 6.323, 8.388], [4.382, 7.488, 11.006], [5.434, 0.229, 7.815], [4.122, 8.143, 6.0], [3.029, 9.3, 9.759], [6.134, 4.733, 8.688], [9.126, 5.378, 7.201], [7.634, 10.082, 6.158], [3.843, 5.244, 7.194], [0.327, 3.933, 14.259], [5.681, 7.691, 21.775], [5.68, 10.414, 21.581], [1.784, 3.183, 17.13], [9.18, 7.69, 21.773], [7.432, 5.205, 23.536], [10.124, 7.155, 15.925], [7.31, 1.378, 19.97], [9.183, 10.414, 21.582], [0.43, 2.764, 23.586], [9.18, 3.912, 23.163], [9.188, 1.608, 19.401], [4.75, 1.075, 15.865], [3.93, 5.205, 23.536], [9.178, 2.44, 21.773], [3.334, 9.283, 13.845], [3.93, 8.013, 23.588], [7.43, 2.763, 23.591], [2.745, 8.726, 17.266], [0.562, 1.09, 19.905], [10.018, 6.208, 17.574], [9.182, 9.161, 23.165], [0.431, 8.013, 23.588], [0.431, 10.456, 23.538], [8.016, 6.633, 15.456], [2.229, 6.287, 19.295], [6.809, 9.254, 19.103], [1.136, 4.103, 12.409], [7.455, 6.495, 19.849], [1.501, 7.975, 15.841], [0.315, 6.274, 19.985], [0.429, 5.206, 23.536], [2.181, 3.911, 23.162], [9.143, 5.43, 19.217], [4.083, 6.667, 19.979], [4.196, 9.357, 18.802], [7.43, 10.454, 23.538], [4.114, 7.384, 13.926], [1.763, 4.445, 15.623], [9.182, 5.165, 21.578], [2.056, 4.477, 18.515], [2.181, 10.414, 21.581], [5.681, 5.165, 21.58], [5.681, 2.44, 21.776], [1.682, 0.081, 17.552], [5.681, 3.912, 23.163], [7.43, 6.576, 22.062], [8.841, 3.785, 14.403], [9.409, 3.464, 18.889], [10.592, 2.582, 16.121], [2.181, 2.439, 21.773], [9.324, 8.956, 16.209], [3.931, 2.764, 23.589], [3.93, 1.325, 22.064], [5.818, 7.549, 19.321], [7.431, 8.013, 23.59], [2.18, 5.165, 21.58], [2.181, 9.161, 23.164], [4.104, 0.888, 14.064], [3.793, 1.144, 19.923], [0.43, 6.575, 22.062], [5.681, 9.161, 23.165], [0.429, 1.325, 22.063], [2.18, 7.691, 21.772], [3.93, 10.455, 23.539], [1.794, 8.433, 19.084], [6.004, 0.801, 17.5], [2.206, 10.394, 19.537], [1.868, 8.232, 12.877], [7.43, 1.325, 22.064], [3.93, 6.576, 22.062], [5.592, 0.356, 19.398], [8.307, 2.82, 16.24], [8.326, 5.936, 13.392], [4.638, 1.82, 12.172], [2.231, 1.745, 12.02], [4.106, 4.306, 14.173], [10.588, 0.255, 15.897], [7.697, 4.832, 17.406], [8.02, 9.715, 13.023], [8.881, 0.876, 17.609], [6.45, 4.795, 13.407], [7.447, 9.694, 16.974], [1.602, 0.113, 14.156], [5.647, 5.393, 15.856], [4.711, 5.826, 12.184], [3.854, 9.649, 15.892], [3.407, 2.251, 16.717], [8.715, 2.407, 12.103], [3.232, 6.791, 17.515], [8.517, 0.978, 14.994], [3.31, 6.049, 15.434]]}, "run_times": ["melt and quench of 2 cells with the learned potential PET-MAD, 64 runs (164 atoms): 2,868 to 4,470 s each on 4 vCPUs (AMD EPYC, Intel Xeon).", "r²SCAN relaxation in VASP, 128 runs (164 atoms): 917 to 5,126 s each on 16 vCPUs (AMD EPYC, Intel Xeon).", "HSE06 single point in VASP, 4 runs (164 atoms): 1,371 to 2,022 s each on 16 vCPUs (AMD EPYC, Intel Xeon)."]}